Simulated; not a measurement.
{"formula": "PtRh2Te2", "space_group": "Ibam", "property": "plasma frequency and Fermi velocity", "method": {"name": "r²SCAN", "program": "The DFT code and BoltzTraP2 26.3.1", "known_error": "In our tests on 28 metals, its plasma frequencies missed the measured ones by 13% in the median and were mostly too high, most of all in the magnets Fe and FeSn, at 1.7 and 2.6 times the measured."}, "notes": ["BoltzTraP2 interpolated the bands from 1272 irreducible k-points. The sums over the Fermi surface are at 300 K, without spin–orbit coupling. The plasma frequency is Drude's, unscreened. All electrons are taken to have one mean free path λ, which isn't calculated. Correlations that make electrons heavier are left out."], "structure": {"cell": {"a": 6.567, "b": 10.808, "c": 5.299}, "sites": [["Pt", "4a", 0, 0, 0.25], ["Rh", "8j", 0.1292, 0.3893, 0], ["Te", "8j", 0.249, 0.652, 0]], "relaxed_in": "r²SCAN", "starting_structure": "a calculated one from the Alexandria database"}, "values": {"plasma_frequency_eV": 2.86, "rms_fermi_velocity_1e5_m_per_s": 4.4, "resistivity_times_mean_free_path_1e-16_ohm_m2": 28.7, "lowest_plasma_frequency_eV": 2.63, "highest_plasma_frequency_eV": 3.01, "resistivity_times_mean_free_path_along_best_axis_1e-16_ohm_m2": 24.8, "resistivity_times_mean_free_path_along_worst_axis_1e-16_ohm_m2": 33.8}, "ground_state": {"method": "r²SCAN", "program": "dft", "energy_above_hull_meV_per_atom": 67, "magnetic_order": "none"}, "notes_on_the_results": {"notes": ["The plasma frequency is 3.01 eV along c, 2.93 along b and 2.63 along a, with a root mean square of 2.86. On their own k-mesh, these sums have 0.30 states per eV and atom at the Fermi level.", "The resistivity times λ is 24.8 × 10⁻¹⁶ Ω m² along c, 28.7 along b and 33.8 along a, with a harmonic mean of 28.7."]}, "run_times": {"this_property": ["r²SCAN single point with band energies, 7 runs (10 atoms, 240 k-points): from 6 s (bands at 77 k-points) to 35 s (bands at 1,272 k-points) on 16 vCPUs (AMD EPYC), summing to 2.5 min.", "BoltzTraP2, band interpolation and Boltzmann transport, 4 runs (10 atoms, 6 bands): from 4 s (77 irreducible k-points) to 11 s (1,272 irreducible k-points) on 4 vCPUs (AMD EPYC), summing to 25 s.", "Together these used 42 vCPU-minutes."]}}